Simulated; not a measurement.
{"material": "amorphous Hf₇₄Y₂₆ oxynitride with 16% N", "family": "amorphous high-κ oxides", "design": {"base": "Hf", "second": "Y", "second_percent": 26, "third": null, "third_percent": 0, "fourth": null, "fourth_percent": 0, "nitrogen": 16}, "nominal_atomic_percent": {"Hf": 27.09, "N": 10.14, "O": 53.25, "Y": 9.52}, "method": "One cell of this glass, which learned potentials quenched from the melt and DFT then relaxed. One cell's values scatter about the glass's. Springs kept the hot anions from pairing. So fast a quench leaves more disorder than a real glass has, and the composition may really crystallise or unmix. VASP then calculated the cells in r²SCAN+rVV10 at one k-point, without spin. A cell counts as relaxed if no force is over 0.15 eV/Å. A learned potential proposes how the ions follow a strain or a field, and directions in which it slides are pinned. That can leave one cell's modulus a fifth too high. The moduli are Voigt's averages, an upper bound. Neighbours are counted within 1.32 times the cation's usual distance to its three nearest anions, and their means are over the cations. The mean bond length averages each kind of bond's median. The formation energy is from the elements' crystals and molecules, whose runs had their own cutoff and k-meshes, with no correction. The electrons' responses are plain r²SCAN's. The spectrum is of independent electrons on a finer mesh, with the empty bands raised by HSE06's shift. Tauc's line is fitted where α is 30,000 to 200,000 per cm, and no gap is given where it ends well below the cells' lowest transitions. The index is at 633 nm, from ε∞ in a finite field, with that spectrum's dispersion.", "check_against_measurements": {"summary": "Against measurements on dense films and bulk glasses of oxides and oxynitrides, this method's mean error, and its root-mean-square error in a change, were: density 1% low and 5% (45 cases); Young's modulus 18% low and 21% (29 cases); index 1% high and 3% (34 cases); dielectric constant κ 3% low and 37% (76 cases); Tauc gap 13% low and 23% (31 cases, and 1 with no value). Over amorphous materials of all sorts, they were 1% high and 2% for 50 bond lengths, and 1% high and 13% for 53 coordination numbers. No formation energy or thermal conductivity was compared.", "properties": {"density": {"bar": "met", "least_change_taken_as_resolved": "12%"}, "Young's modulus": {"bar": "missed, with an error in a change of 21% (23% among films), against a bar of 11% and 64% for predicting no change", "least_change_taken_as_resolved": "26%"}, "refractive index": {"bar": "missed, with an error in a change of 4.1% among films, against a bar of 3.5% and 19% for predicting no change", "least_change_taken_as_resolved": "7%"}, "dielectric constant κ": {"bar": "missed, with an error in a change of 37% (45% among films), against a bar of 15% and 90% for predicting no change", "least_change_taken_as_resolved": "57%"}, "Tauc gap": {"bar": "missed, with an error in a change of 23%, against a bar of 9% and 39% for predicting no change", "least_change_taken_as_resolved": "26%"}, "mean bond length": {"bar": "missed, with an error in a change of 2.7% among films, against a bar of 2% and 22% for predicting no change", "least_change_taken_as_resolved": "4%"}, "mean coordination number": {"bar": "missed, with an error in a change of 13% (15% among films), against a bar of 10% and 69% for predicting no change", "least_change_taken_as_resolved": "17%"}}}, "atoms_in_the_cell": {"Hf": 27, "N": 10, "O": 54, "Y": 10}, "density_g_per_cm3": 8.683, "youngs_modulus_gpa": 134.547, "mean_coordination": 6.378, "mean_bond_length_angstrom": 2.188, "formation_energy_ev_per_atom": -3.436, "static_dielectric_constant": 24.826, "refractive_index": 2.2, "tauc_gap_ev": 4.182, "bulk_modulus_gpa": 125.292, "shear_modulus_gpa": 50.925, "electronic_dielectric_constant": 4.648, "hse06_gap_between_levels_at_gamma_ev": 4.186, "failures": [], "structure_from_the_learned_potential": {"cubic_cell_side_angstrom": 10.891, "positions_angstrom": {"Hf": [[3.483, 8.693, 4.554], [3.347, 0.69, 10.241], [2.798, 4.008, 6.931], [6.341, 10.668, 9.3], [8.725, 0.508, 2.803], [8.402, 1.165, 6.474], [3.91, 6.858, 9.772], [6.516, 5.593, 2.109], [2.779, 6.88, 1.787], [5.347, 2.574, 4.544], [1.757, 5.72, 4.445], [0.492, 9.058, 2.859], [7.638, 4.123, 7.041], [8.368, 3.446, 3.974], [1.16, 9.212, 10.2], [6.895, 9.089, 4.527], [5.718, 9.215, 1.308], [6.1, 1.941, 1.209], [8.371, 2.342, 9.729], [3.321, 0.387, 2.454], [0.572, 1.968, 4.254], [5.27, 6.001, 4.853], [2.156, 7.501, 7.312], [0.156, 1.445, 8.068], [10.588, 4.387, 6.464], [6.171, 7.487, 7.641], [0.554, 10.007, 5.818]], "N": [[4.911, 0.132, 0.84], [9.229, 2.737, 7.707], [1.897, 7.488, 9.362], [9.873, 2.361, 2.769], [1.339, 5.708, 6.79], [10.03, 0.003, 6.978], [2.099, 7.659, 3.551], [1.742, 5.255, 2.465], [2.079, 10.866, 0.769], [6.993, 2.657, 5.825]], "O": [[7.29, 6.891, 0.847], [8.152, 8.275, 5.788], [9.808, 2.587, 5.303], [7.866, 0.02, 4.732], [1.748, 0.181, 8.917], [7.109, 3.942, 8.953], [3.438, 5.459, 0.279], [5.354, 8.196, 5.516], [6.252, 1.832, 10.029], [4.172, 4.141, 5.291], [7.973, 7.278, 8.519], [7.042, 2.021, 3.14], [10.727, 5.407, 4.482], [4.186, 7.813, 7.985], [10.068, 10.279, 1.663], [1.34, 8.247, 1.077], [10.63, 0.086, 4.061], [2.197, 10.217, 3.763], [3.41, 6.691, 5.49], [6.891, 7.069, 3.757], [1.531, 3.604, 5.198], [10.142, 6.28, 10.786], [4.237, 8.05, 0.541], [5.965, 4.009, 0.911], [0.387, 8.513, 7.253], [1.417, 1.055, 6.104], [10.194, 1.322, 9.86], [10.698, 8.52, 4.674], [9.992, 7.559, 2.421], [4.603, 6.269, 2.807], [7.785, 0.71, 8.348], [3.35, 5.114, 8.534], [8.677, 4.923, 5.547], [1.044, 3.308, 7.882], [7.014, 9.379, 10.647], [2.592, 9.357, 6.247], [8.47, 5.033, 2.706], [4.459, 2.207, 2.603], [3.885, 2.531, 7.777], [0.931, 3.625, 0.322], [4.427, 10.689, 8.783], [5.76, 6.197, 9.346], [10.147, 9.147, 9.876], [6.289, 4.426, 3.865], [6.673, 9.438, 7.751], [7.972, 1.148, 0.92], [4.76, 9.539, 3.172], [4.44, 0.888, 5.043], [6.267, 5.703, 6.588], [7.448, 9.517, 2.515], [1.845, 1.904, 2.651], [3.664, 2.545, 10.693], [9.014, 3.782, 0.006], [9.766, 5.275, 8.098]], "Y": [[9.152, 6.874, 4.34], [2.876, 3.671, 1.503], [10.429, 4.944, 1.603], [4.97, 3.855, 9.519], [8.966, 8.426, 0.719], [0.709, 5.292, 9.382], [9.169, 8.907, 7.841], [0.208, 1.583, 0.923], [8.155, 5.677, 9.933], [3.451, 0.53, 6.911]]}}, "structure_relaxed_by_dft": {"cubic_cell_side_angstrom": 10.868, "positions_angstrom": {"Hf": [[3.513, 8.665, 4.497], [3.348, 0.861, 10.034], [2.763, 3.937, 6.988], [6.314, 10.668, 9.373], [8.685, 0.505, 2.765], [8.321, 1.147, 6.494], [3.901, 6.842, 9.739], [6.465, 5.62, 2.155], [2.75, 6.894, 1.738], [5.377, 2.515, 4.561], [1.731, 5.711, 4.418], [0.48, 9.02, 2.866], [7.665, 4.165, 7.061], [8.342, 3.44, 3.965], [1.214, 9.243, 10.105], [6.844, 9.104, 4.501], [5.78, 9.118, 1.285], [6.026, 1.952, 1.184], [8.348, 2.345, 9.711], [3.312, 0.356, 2.269], [0.579, 1.949, 4.226], [5.235, 5.95, 4.896], [2.139, 7.471, 7.29], [0.135, 1.441, 8.017], [10.541, 4.373, 6.401], [6.165, 7.523, 7.611], [0.533, 9.975, 5.808]], "N": [[4.946, 0.07, 0.739], [9.185, 2.708, 7.675], [1.88, 7.408, 9.352], [9.841, 2.36, 2.756], [1.336, 5.655, 6.796], [9.984, 0.011, 6.93], [2.101, 7.63, 3.514], [1.677, 5.272, 2.431], [2.095, 0.069, 0.578], [7.039, 2.695, 5.799]], "O": [[7.175, 6.988, 0.908], [8.092, 8.287, 5.8], [9.829, 2.604, 5.284], [7.861, 0.045, 4.702], [1.724, 0.147, 8.779], [7.08, 3.951, 8.956], [3.495, 5.411, 0.28], [5.331, 8.171, 5.528], [6.223, 1.856, 9.964], [4.227, 4.03, 5.452], [7.951, 7.293, 8.543], [7.024, 2.017, 3.11], [10.683, 5.389, 4.467], [4.163, 7.801, 7.956], [10.068, 10.276, 1.647], [1.354, 8.317, 1.058], [10.648, 0.043, 4.033], [2.27, 10.17, 3.631], [3.383, 6.662, 5.467], [6.844, 7.054, 3.779], [1.573, 3.589, 5.145], [10.037, 6.325, 10.766], [4.228, 8.018, 0.537], [6.071, 4.05, 0.896], [0.393, 8.519, 7.294], [1.43, 1.035, 6.057], [10.179, 1.33, 9.812], [10.71, 8.439, 4.701], [9.977, 7.532, 2.428], [4.542, 6.263, 2.852], [7.799, 0.674, 8.392], [3.427, 5.091, 8.475], [8.629, 4.925, 5.492], [0.961, 3.318, 7.852], [7.085, 9.349, 10.615], [2.569, 9.306, 6.171], [8.421, 5.042, 2.695], [4.452, 2.116, 2.662], [3.592, 2.355, 8.099], [0.972, 3.615, 0.286], [4.406, 10.593, 8.785], [5.766, 6.222, 9.336], [10.169, 9.188, 9.854], [6.222, 4.403, 3.853], [6.634, 9.466, 7.761], [7.931, 1.177, 0.863], [4.854, 9.483, 3.15], [4.646, 0.806, 5.224], [6.284, 5.726, 6.59], [7.495, 9.492, 2.513], [1.831, 1.865, 2.598], [3.92, 2.523, 0.069], [9.069, 3.811, 10.819], [9.629, 5.25, 8.006]], "Y": [[9.094, 6.872, 4.344], [2.836, 3.67, 1.558], [10.369, 4.93, 1.598], [4.969, 3.902, 9.604], [9.002, 8.414, 0.694], [0.573, 5.283, 9.341], [9.12, 8.946, 7.884], [0.198, 1.572, 0.888], [8.014, 5.703, 9.976], [3.433, 0.411, 6.91]]}}, "run_times": ["melt and quench on the learned potential PET-MAD-S 1.6 (with VASP's single points, to correct its pressure), 6 runs (101 to 104 atoms): 10,019 to 14,697 s each on 4 vCPUs (AMD EPYC).", "r²SCAN+rVV10 relaxation in VASP, 6 runs (101 to 104 atoms): 367 to 913 s each on 16 vCPUs (AMD EPYC, Intel Xeon).", "r²SCAN response to a field in VASP, 4 runs (101 atoms): 1,284 to 2,374 s each on 16 vCPUs (AMD EPYC, Intel Xeon).", "r²SCAN+rVV10 force constants in VASP, 4 runs (101 atoms): 568 to 728 s each on 16 vCPUs (AMD EPYC, Intel Xeon).", "r²SCAN+rVV10 elastic constants in VASP, 6 runs (101 to 104 atoms): 815 to 2,073 s each on 16 vCPUs (AMD EPYC, Intel Xeon).", "HSE06 levels in VASP, 4 runs (101 atoms): 233 to 517 s each on 16 vCPUs (AMD EPYC, Intel Xeon).", "r²SCAN optical spectrum in VASP, 4 runs (101 atoms): 626 to 1,286 s each on 16 vCPUs (AMD EPYC, Intel Xeon)."]}